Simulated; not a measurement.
{"formula": "Ga2SbAs", "space_group": "I-42d", "property": "phonon spectrum", "method": {"name": "harmonic phonons by finite displacements in r²SCAN+rVV10", "program": "The DFT code for the forces and phonopy 4.13 for the interpolation, with our own scripts for the force constants and sums", "known_error": "In our tests of r²SCAN on insulators without moments, the highest optical frequency at Γ, without any longitudinal shift, was typically 1.3% from the measured one (91 crystals) and the entropy at 298 K 1.2% (62), with nine in ten within about 6 and 4%, but one soft polar mode was 30% too low."}, "notes": ["The force constants are from frozen waves at 4 distinct wavevectors, on a superlattice that is at least 11 Å across.", "The LO–TO splitting is from Born charges and ε∞ found by perturbation theory with r²SCAN.", "The optical frequencies at Γ are without the shift of the longitudinal modes.", "The sums over the modes are given whether or not the crystal survives to each temperature, and leave out anharmonicity and thermal expansion.", "An instability between the calculated wavevectors could be missed, as could a weak one to a uniform strain.", "The Debye temperature is that of a Debye spectrum with the same mean frequency, and can lie far from the usual one, which rests on the sound waves.", "The dispersion's lines are in the reciprocal axes of the conventional cell, and run from Γ up to the wave that doubles the primitive cell. A point with * is interpolated, which is least sure for the lowest branches, and can make a real mode imaginary. At ζ = 0 the longitudinal modes have their shift for that direction.", "Wavevectors q are in the reciprocal axes of the conventional cell.", "The values leave out spin–orbit coupling.", "The remaining notes are on the crystal's structure and ground state.", "Without spin–orbit coupling, a narrow gap in r²SCAN+rVV10 of a compound of Sb, Te, Hg or Tl can be too wide as well as too narrow.", "With spin–orbit coupling a gap in r²SCAN+rVV10 is usually too narrow, so it needn't be nearer the real one than the gap without."], "structure": {"cell": {"a": 5.88, "c": 11.717}, "sites": [["Ga", "8d", 0.2749, 0.25, 0.125], ["Sb", "4a", 0, 0, 0], ["As", "4b", 0, 0, 0.5]], "relaxed_in": "r²SCAN+rVV10", "starting_structure": "a calculated one from the Alexandria database"}, "values": {"has_imaginary_modes": false, "highest_frequency_cm-1": 270, "optical_frequencies_at_gamma_cm-1": [66, 66, 90, 90, 95, 96, 168, 168, 189, 192, 192, 218, 218, 220, 223, 236, 240, 240, 257, 258, 258], "highest_longitudinal_frequency_at_gamma_cm-1": 270, "frequencies_at_zone_boundary_cm-1": {"q = (1/2, 1/2, 0)": [52, 52, 52, 52, 64, 64, 91, 91, 142, 142, 182, 182, 208, 208, 215, 215, 222, 222, 238, 238, 248, 248, 259, 259], "q = (0, 0, 1)": [59, 59, 61, 61, 66, 66, 70, 70, 119, 119, 188, 188, 212, 212, 220, 220, 223, 223, 237, 237, 249, 249, 261, 261], "q = (1/2, 0, 1/2)": [61, 64, 73, 75, 76, 81, 97, 98, 117, 128, 158, 163, 195, 203, 214, 215, 217, 227, 240, 241, 251, 252, 257, 258]}, "dispersion_cm-1": {"(ζ, 0, 0)": {"ζ = 0": [0, 0, 0, 66, 66, 90, 90, 95, 96, 168, 168, 189, 192, 192, 218, 218, 220, 223, 236, 240, 243, 257, 258, 269], "ζ = 1/4*": [35, 41, 55, 72, 76, 81, 83, 96, 100, 161, 161, 179, 198, 198, 208, 218, 221, 222, 239, 241, 244, 253, 259, 266], "ζ = 1/2*": [60, 62, 69, 70, 81, 87, 94, 97, 114, 142, 143, 168, 192, 210, 211, 215, 219, 227, 241, 242, 247, 250, 257, 259], "ζ = 3/4*": [61, 64, 67, 69, 71, 76, 78, 82, 123, 124, 164, 178, 204, 213, 218, 220, 222, 228, 239, 244, 246, 251, 256, 256], "ζ = 1": [59, 59, 61, 61, 66, 66, 70, 70, 119, 119, 188, 188, 212, 212, 220, 220, 223, 223, 237, 237, 249, 249, 261, 261]}, "(ζ, ζ, 0)": {"ζ = 0": [0, 0, 0, 66, 66, 90, 90, 95, 96, 168, 168, 189, 192, 192, 218, 218, 220, 223, 236, 240, 243, 257, 258, 269], "ζ = 1/8*": [21, 27, 44, 67, 75, 83, 84, 97, 98, 165, 166, 183, 195, 196, 213, 218, 221, 221, 238, 242, 242, 256, 258, 267], "ζ = 1/4*": [40, 55, 65, 69, 70, 82, 85, 94, 95, 163, 168, 175, 199, 201, 206, 218, 221, 222, 239, 241, 245, 253, 258, 263], "ζ = 3/8*": [54, 57, 57, 65, 66, 69, 79, 97, 118, 159, 178, 178, 199, 208, 212, 218, 222, 222, 236, 241, 245, 252, 259, 259], "ζ = 1/2": [52, 52, 52, 52, 64, 64, 91, 91, 142, 142, 182, 182, 208, 208, 215, 215, 222, 222, 238, 238, 248, 248, 259, 259]}, "(0, 0, ζ)": {"ζ = 0": [0, 0, 0, 66, 66, 90, 90, 95, 96, 168, 168, 189, 192, 192, 218, 218, 222, 223, 236, 240, 240, 258, 258, 270], "ζ = 1/4*": [17, 17, 31, 67, 67, 87, 87, 91, 91, 171, 171, 182, 197, 197, 217, 217, 222, 224, 240, 240, 240, 257, 257, 269], "ζ = 1/2*": [34, 34, 59, 68, 68, 80, 80, 81, 82, 165, 178, 178, 205, 207, 216, 216, 223, 225, 238, 238, 248, 255, 255, 268], "ζ = 3/4*": [49, 49, 66, 66, 67, 72, 73, 73, 93, 144, 185, 185, 214, 214, 214, 217, 223, 225, 237, 237, 251, 251, 255, 265], "ζ = 1": [59, 59, 61, 61, 66, 66, 70, 70, 119, 119, 188, 188, 212, 212, 220, 220, 223, 223, 237, 237, 249, 249, 261, 261]}}, "density_of_states": {"bin_width_cm-1": 20, "percent_of_modes": [0, 1, 7, 16, 10, 1, 2, 5, 7, 3, 16, 11, 19, 1]}, "mean_frequency_cm-1": 164, "mean_frequency_by_element_cm-1": {"Ga": 170, "Sb": 135, "As": 182}, "debye_temperature_of_the_mean_frequency_K": 315, "widest_gap_cm-1": 8, "branch_groups": [{"branches": 18, "range_cm-1": [0, 228], "kinetic_energy_percent": {"Ga": 51, "Sb": 32, "As": 17}}, {"branches": 6, "range_cm-1": [236, 270], "kinetic_energy_percent": {"As": 50, "Ga": 46}}], "zero_point_energy_meV_per_atom": 30.5, "vibrational_free_energy_meV_per_atom": {"50 K": 30, "100 K": 25, "200 K": 5, "298 K": -26, "600 K": -165, "1000 K": -408}, "vibrational_entropy_J_per_K_mol_atoms": {"50 K": 4.5, "100 K": 12.6, "200 K": 25.9, "298 K": 35.0, "600 K": 51.9, "1000 K": 64.5}, "isochoric_heat_capacity_J_per_K_mol_atoms": {"50 K": 7.8, "100 K": 15.8, "200 K": 21.8, "298 K": 23.5, "600 K": 24.6, "1000 K": 24.8}, "isochoric_specific_heat_at_298_K_J_per_g_K": 0.279, "mean_on_site_force_constant_N_per_m": {"Ga": 141, "Sb": 163, "As": 172}, "rms_displacement_along_one_axis_at_298_K_Å": {"Ga": 0.1, "Sb": 0.092, "As": 0.09}, "rms_displacement_along_one_axis_at_0_K_Å": {"Ga": 0.044, "Sb": 0.038, "As": 0.041}, "rms_displacement_by_axis_at_298_K_Å": {"Ga": {"c": 0.099, "perpendicular to c": 0.1}, "Sb": {"c": 0.093, "perpendicular to c": 0.092}, "As": {"c": 0.089, "perpendicular to c": 0.091}}}, "ground_state": {"method": "r²SCAN+rVV10", "program": "dft", "energy_above_hull_meV_per_atom": 17, "magnetic_order": "none"}, "notes_on_the_results": {"notes": ["The zone's boundary is listed only where a wave doubles the cell. The softest mode there has 42% of its kinetic energy on Ga, 40% on Sb and 17% on As."]}, "run_times": {"this_property": ["r²SCAN+rVV10 single point (8 atoms, 256 k-points): 21 s on 4 vCPUs (AMD EPYC).", "r²SCAN+rVV10 single point, 30 runs: from 10 s (8 atoms, 256 k-points) to 34 s (16 atoms, 128 k-points) on 16 vCPUs (AMD EPYC), summing to 13 min.", "r²SCAN DFPT permittivity and Born charges with their ground state (8 atoms, 200 k-points, further k-points of its own for the field's response): 61 s on 16 vCPUs (AMD EPYC).", "phonopy, phonon spectrum and thermal properties from given force constants (8 atoms): 2 s on 4 vCPUs (Intel Xeon).", "phonopy, phonon density of states from given force constants (8 atoms): 2 s on 4 vCPUs (Intel Xeon).", "phonopy, phonon dispersion from given force constants (8 atoms): 1 s on 4 vCPUs (Intel Xeon).", "Together these used 3.7 vCPU-hours."]}}